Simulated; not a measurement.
{"formula": "Bi2CuO4", "space_group": "P4/ncc", "property": "lattice thermal conductivity", "of": {"temperature_K": 300}, "method": {"name": "the phonons' Boltzmann equation with three-phonon, four-phonon and isotope scattering but none by spins, and wave-like tunnelling between branches, on forces from r²SCAN", "program": "The DFT code, phono3py 4.13 and FourPhonon 1.3, with our own scripts for the force constants", "known_error": "In our test of r²SCAN near 300 K on 44 crystals that are bonded in three dimensions, it lay typically 13% above single crystals' measured values and 50% above polycrystals', and one in ten was off by a factor of 2. None of those was a metal or a magnet, or held hydrogen."}, "notes": ["The conductivity is a mean over directions, for the perfect lattice as it is at 0 K, whether or not that survives to this temperature.", "The force constants were fitted to the forces in 50 randomly displaced supercells, with Born charges found by perturbation theory with PBEsol+U, on the crystal as relaxed in that.", "The forces are those of its antiferromagnetic order at 0 K. Heat that the spins carry is left out, and so is their scattering of phonons. In our test at 300 K, MnF₂, MnO and MnTe, and NiO and Fe₂O₃ with a U, came out at 0.7 to 1.4 times their measured conductivities, but Cr₂O₃ at 3.4 times.", "The strongest bonds set the cubic forces' share, which says little of a loosely held atom.", "The carriers' medians are weighted by the heat that each mode carries, and that of the free path needn't be the product of the other two. These medians follow whichever modes still carry the heat, so more scattering can raise them.", "Branches are counted from the lowest at each wavevector.", "The phonons' mesh has 225 wavevectors, and a listed mode's share of the heat is that of all its equivalent wavevectors together. The modes nearest Γ also stand for the longer waves that the mesh misses, so their shares, and those of the lowest frequencies, depend on the mesh.", "Tunnelling between branches is in the conductivity, and is left out of the shares of the heat and of the medians. Tunnelling isn't calculated again for any figure in grains, with one isotope or without four-phonon scattering.", "The grains' walls are taken to scatter every phonon.", "The heat capacity and the diffusivity too are the vibrations' alone.", "Wavevectors q are in the reciprocal axes of the conventional cell.", "The vibrations are calculated without spin–orbit coupling, which can shift them with such heavy atoms.", "The remaining notes are on the crystal's structure and ground state.", "r²SCAN can choose the wrong magnetic order, or give one to a crystal that really has none."], "caution": "The crystal's structure or ground state is in some doubt; see the notes after the results.", "structure": {"origin_choice": 2, "cell": {"a": 8.497, "c": 5.849}, "sites": [["Bi", "8f", 0.0815, 0.9185, 0.25], ["Cu", "4c", 0.25, 0.25, 0.0772], ["O", "16g", 0.0488, 0.1439, 0.0895]], "relaxed_in": "r²SCAN", "starting_structure": "a measured one from the Crystallography Open Database"}, "values": {"conductivity_W_per_m_K": 5.0, "conductivity_by_axis_W_per_m_K": {"a": 4.7, "b": 4.7, "c": 5.6}, "isotopically_pure_conductivity_W_per_m_K": 5.0, "conductivity_in_100_nm_grains_W_per_m_K": 3.1, "lattice_thermal_diffusivity_mm2_per_s": 2.2, "isochoric_heat_capacity_MJ_per_m3_K": 2.28, "heat_carriers": {"median_free_path_nm": 56, "median_speed_km_per_s": 1.8, "median_lifetime_ps": 29, "percent_of_heat_capacity_that_carries_half_the_heat": 0.94}, "frequency_below_which_heat_is_carried_cm-1": {"50%": 35, "90%": 101}, "percent_of_heat_by_frequency_cm-1": {"0 to 25": 28, "25 to 50": 44, "50 to 75": 11, "75 to 100": 6, "100 to 125": 2, "125 to 150": 1, "150 to 175": 1, "175 to 200": 1, "200 to 225": 1, "225 to 250": 1, "over 250": 5}, "percent_of_heat_by_branch": {"1": 24, "2": 26, "3": 17, "4": 6, "5": 2, "6": 2, "7 to 84": 23}, "modes_that_carry_the_most_heat": [{"branch": 2, "at": "q = (1/5, 0, 1/9)", "equivalent_wavevectors": 8, "frequency_cm-1": 23, "speed_km_per_s": 2.5, "lifetime_ps": 73, "percent_of_heat": 5.2}, {"branch": 3, "at": "q = (1/5, 0, 1/9)", "equivalent_wavevectors": 8, "frequency_cm-1": 31, "speed_km_per_s": 2.9, "lifetime_ps": 50, "percent_of_heat": 5.0}, {"branch": 3, "at": "q = (1/5, 0, 0)", "equivalent_wavevectors": 4, "frequency_cm-1": 26, "speed_km_per_s": 3.2, "lifetime_ps": 55, "percent_of_heat": 4.4}, {"branch": 2, "at": "q = (1/5, 0, 0)", "equivalent_wavevectors": 4, "frequency_cm-1": 21, "speed_km_per_s": 2.6, "lifetime_ps": 82, "percent_of_heat": 4.2}, {"branch": 3, "at": "q = (0, 0, 1/9)", "equivalent_wavevectors": 2, "frequency_cm-1": 22, "speed_km_per_s": 3.4, "lifetime_ps": 96, "percent_of_heat": 3.1}, {"branch": 1, "at": "q = (1/5, 0, 0)", "equivalent_wavevectors": 4, "frequency_cm-1": 12, "speed_km_per_s": 1.5, "lifetime_ps": 180, "percent_of_heat": 3.0}, {"branch": 1, "at": "q = (1/5, 0, 1/9)", "equivalent_wavevectors": 8, "frequency_cm-1": 20, "speed_km_per_s": 1.9, "lifetime_ps": 58, "percent_of_heat": 2.6}, {"branch": 4, "at": "q = (1/5, 1/5, 1/9)", "equivalent_wavevectors": 8, "frequency_cm-1": 44, "speed_km_per_s": 2.8, "lifetime_ps": 29, "percent_of_heat": 2.5}], "heat_capacity_weighted_anharmonic_linewidth_percent_of_frequency": 2.5, "cubic_forces_at_classical_thermal_displacements_percent_of_harmonic": 17, "four_phonon_percent_of_heat_carrying_phonons_scattering": 7, "tunnelling_percent_of_conductivity": 7}, "ground_state": {"method": "r²SCAN", "program": "dft", "energy_above_hull_meV_per_atom": 0, "magnetic_order": "antiferromagnetic"}, "notes_on_the_results": {"notes": ["The conductivity would be 7% higher without four-phonon scattering, and unchanged in the relaxation-time approximation.", "Our own correction for the longest sound waves, which phono3py's mesh samples poorly, gives 14% of the conductivity.", "A separate calculation of its harmonic spectrum, by frozen waves, found no imaginary mode at its own wavevectors.", "The remaining notes are on the crystal's structure and ground state.", "Without a U, the gap in r²SCAN of a compound with moments on an open d shell can be several times too narrow."]}, "run_times": {"this_property": ["Drawing of randomly displaced supercells: 3 s on 4 vCPUs (Intel Xeon).", "r²SCAN single point, 54 runs (spin-polarised): from 1.7 min (112 atoms, 4 k-points) to 13 min (140 atoms, 6 k-points) on 16 vCPUs, summing to 4.0 h.", "PBEsol+U single point, 2 runs (28 atoms, 24 k-points, spin-polarised): 91 s to 1.9 min each on 4 vCPUs (Intel Xeon).", "PBEsol+U single point (28 atoms, 175 k-points, spin-polarised): 76 s on 16 vCPUs (Intel Xeon).", "PBEsol+U search for the lowest filling of the orbitals (28 atoms, 8 k-points, spin-polarised, light settings): 82 s on 4 vCPUs (Intel Xeon).", "PBEsol+U relaxation (28 atoms, 24 k-points, spin-polarised, 7 steps): 2.4 min on 16 vCPUs (Intel Xeon).", "PBEsol+U single point with band energies, 3 runs (28 atoms, 175 k-points, spin-polarised): from 59 s (bands at 66 k-points) to 1.7 min (bands at 12 k-points) on 16 vCPUs (AMD EPYC), summing to 3.6 min.", "PBEsol+U DFPT permittivity and Born charges with their ground state (28 atoms, 54 k-points, 96-point k-mesh for the field's response in a reduced basis, spin-polarised): 14 min on 16 vCPUs (Intel Xeon).", "phono3py and FourPhonon, phonon Boltzmann transport with three-phonon scattering and randomly sampled four-phonon processes, after a fit of force constants to given forces (28 atoms, 225 three-phonon q-points): 4.2 min on 16 vCPUs (Intel Xeon).", "Together these used 71 vCPU-hours."]}}